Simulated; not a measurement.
{"formula": "C26H30O10", "space_group": "P-1", "property": "electric field gradients and quadrupole couplings", "method": {"name": "r²SCAN+rVV10", "program": "dft", "known_error": "In our tests on 74 crystals, 83 quadrupole couplings of various elements lay typically 10% from the measured ones, and within 25% four times in five, though small ones can be far off."}, "notes": ["The gradients are for atoms at rest. Vzz is the tensor's principal value of largest size. A coupling is the size of eQVzz/h, for the isotope's tabulated quadrupole moment Q (Stone, IAEA, INDC(NDS)-0833, 2021). A site's number counts its element's sites in the structure's order.", "Our tests had no ²H. Where water or a CH₃, NH₃ or NH₄ group turns, a measured coupling is an average, and can be far smaller.", "The remaining notes are on the crystal's structure and ground state.", "In a crystal of molecules, the gap in r²SCAN+rVV10 was typically 35 to 45% narrower than by G₀W₀ in our tests."], "caution": "Some of these results are doubtful; see the notes after them.", "values": {"sites": {"C1": {"Vzz_1e21_V_per_m2": -1.22, "asymmetry": 0.44}, "C2": {"Vzz_1e21_V_per_m2": 4.44, "asymmetry": 0.2}, "C3": {"Vzz_1e21_V_per_m2": 2.88, "asymmetry": 0.04}, "C4": {"Vzz_1e21_V_per_m2": 1.65, "asymmetry": 0.6}, "C5": {"Vzz_1e21_V_per_m2": 1.97, "asymmetry": 0.32}, "C6": {"Vzz_1e21_V_per_m2": 2.14, "asymmetry": 0.17}, "C7": {"Vzz_1e21_V_per_m2": 3.32, "asymmetry": 0.9}, "C8": {"Vzz_1e21_V_per_m2": -3.24, "asymmetry": 0.12}, "C9": {"Vzz_1e21_V_per_m2": -2.95, "asymmetry": 0.33}, "C10": {"Vzz_1e21_V_per_m2": 4.88, "asymmetry": 0.07}, "C11": {"Vzz_1e21_V_per_m2": 4.69, "asymmetry": 0.05}, "C12": {"Vzz_1e21_V_per_m2": 5.24, "asymmetry": 0.11}, "C13": {"Vzz_1e21_V_per_m2": 0.76, "asymmetry": 0.3}, "H1": {"Vzz_1e21_V_per_m2": 2.75, "asymmetry": 0.03, "isotope": "2H", "quadrupole_coupling_size_MHz": 0.19, "highest_NQR_line_MHz": 0.144}, "H2": {"Vzz_1e21_V_per_m2": 2.89, "asymmetry": 0.08, "isotope": "2H", "quadrupole_coupling_size_MHz": 0.2, "highest_NQR_line_MHz": 0.154}, "H3": {"Vzz_1e21_V_per_m2": 2.83, "asymmetry": 0.09, "isotope": "2H", "quadrupole_coupling_size_MHz": 0.196, "highest_NQR_line_MHz": 0.151}, "H4": {"Vzz_1e21_V_per_m2": 2.69, "asymmetry": 0.09, "isotope": "2H", "quadrupole_coupling_size_MHz": 0.186, "highest_NQR_line_MHz": 0.143}, "H5": {"Vzz_1e21_V_per_m2": 2.93, "asymmetry": 0.07, "isotope": "2H", "quadrupole_coupling_size_MHz": 0.202, "highest_NQR_line_MHz": 0.155}, "H6": {"Vzz_1e21_V_per_m2": 2.63, "asymmetry": 0.07, "isotope": "2H", "quadrupole_coupling_size_MHz": 0.182, "highest_NQR_line_MHz": 0.14}, "H7": {"Vzz_1e21_V_per_m2": 2.76, "asymmetry": 0.1, "isotope": "2H", "quadrupole_coupling_size_MHz": 0.191, "highest_NQR_line_MHz": 0.148}, "H8": {"Vzz_1e21_V_per_m2": 2.66, "asymmetry": 0.09, "isotope": "2H", "quadrupole_coupling_size_MHz": 0.184, "highest_NQR_line_MHz": 0.142}, "H9": {"Vzz_1e21_V_per_m2": 2.84, "asymmetry": 0.02, "isotope": "2H", "quadrupole_coupling_size_MHz": 0.196, "highest_NQR_line_MHz": 0.148}, "H10": {"Vzz_1e21_V_per_m2": 2.83, "asymmetry": 0.08, "isotope": "2H", "quadrupole_coupling_size_MHz": 0.196, "highest_NQR_line_MHz": 0.151}, "H11": {"Vzz_1e21_V_per_m2": 2.68, "asymmetry": 0.07, "isotope": "2H", "quadrupole_coupling_size_MHz": 0.185, "highest_NQR_line_MHz": 0.142}, "H12": {"Vzz_1e21_V_per_m2": 2.65, "asymmetry": 0.08, "isotope": "2H", "quadrupole_coupling_size_MHz": 0.183, "highest_NQR_line_MHz": 0.141}, "H13": {"Vzz_1e21_V_per_m2": 2.8, "asymmetry": 0.03, "isotope": "2H", "quadrupole_coupling_size_MHz": 0.194, "highest_NQR_line_MHz": 0.147}, "H14": {"Vzz_1e21_V_per_m2": 2.8, "asymmetry": 0.04, "isotope": "2H", "quadrupole_coupling_size_MHz": 0.194, "highest_NQR_line_MHz": 0.147}, "H15": {"Vzz_1e21_V_per_m2": 2.71, "asymmetry": 0.08, "isotope": "2H", "quadrupole_coupling_size_MHz": 0.187, "highest_NQR_line_MHz": 0.144}, "O1": {"Vzz_1e21_V_per_m2": -17.5, "asymmetry": 0.22, "Vzz_axis": "at 90° to its shortest bond (to C)", "isotope": "17O", "quadrupole_coupling_size_MHz": 10.8, "highest_NQR_line_MHz": 3.21}, "O2": {"Vzz_1e21_V_per_m2": 14.8, "asymmetry": 0.34, "Vzz_axis": "at 32° to its shortest bond (to C)", "isotope": "17O", "quadrupole_coupling_size_MHz": 9.18, "highest_NQR_line_MHz": 2.7}, "O3": {"Vzz_1e21_V_per_m2": 16.9, "asymmetry": 0.57, "Vzz_axis": "at 30° to its shortest bond (to C)", "isotope": "17O", "quadrupole_coupling_size_MHz": 10.5, "highest_NQR_line_MHz": 2.97}, "O4": {"Vzz_1e21_V_per_m2": -14.6, "asymmetry": 0.02, "Vzz_axis": "at 89° to its shortest bond (to C)", "isotope": "17O", "quadrupole_coupling_size_MHz": 9.06, "highest_NQR_line_MHz": 2.72}, "O5": {"Vzz_1e21_V_per_m2": 17.2, "asymmetry": 0.68, "Vzz_axis": "at 31° to its shortest bond (to C)", "isotope": "17O", "quadrupole_coupling_size_MHz": 10.6, "highest_NQR_line_MHz": 2.96}}}, "structure": {"cell": {"a": 8.223, "b": 8.408, "c": 8.956, "alpha": 80.44, "beta": 74.87, "gamma": 71.54}, "sites": [["C", "2i", 0.0119, 0.0819, 0.4526], ["C", "2i", 0.064, 0.8892, 0.6927], ["C", "2i", 0.0956, 0.5771, 0.7238], ["C", "2i", 0.1128, 0.7194, 0.7719], ["C", "2i", 0.1527, 0.4193, 0.8014], ["C", "2i", 0.1859, 0.7017, 0.9015], ["C", "2i", 0.2069, 0.0681, 0.3973], ["C", "2i", 0.227, 0.4018, 0.9284], ["C", "2i", 0.2423, 0.5463, 0.9799], ["C", "2i", 0.2821, 0.1054, 0.9598], ["C", "2i", 0.3243, 0.6642, 0.1589], ["C", "2i", 0.4255, 0.2071, 0.3659], ["C", "2i", 0.4497, 0.3338, 0.4522], ["H", "2i", 0.052, 0.8134, 0.4757], ["H", "2i", 0.0368, 0.5871, 0.6264], ["H", "2i", 0.1392, 0.3098, 0.7625], ["H", "2i", 0.1478, 0.111, 0.9598], ["H", "2i", 0.1962, 0.814, 0.9374], ["H", "2i", 0.1942, 0.7527, 0.1938], ["H", "2i", 0.3328, 0.0049, 0.0436], ["H", "2i", 0.3654, 0.0857, 0.8434], ["H", "2i", 0.3425, 0.45, 0.4514], ["H", "2i", 0.3849, 0.6202, 0.2579], ["H", "2i", 0.4081, 0.7255, 0.0684], ["H", "2i", 0.4392, 0.2446, 0.2417], ["H", "2i", 0.4268, 0.6374, 0.6034], ["H", "2i", 0.4529, 0.286, 0.5724], ["H", "2i", 0.5149, 0.0816, 0.3832], ["O", "2i", 0.0818, 0.0103, 0.7395], ["O", "2i", 0.2449, 0.1999, 0.4272], ["O", "2i", 0.2872, 0.2559, 1.0108], ["O", "2i", 0.313, 0.9502, 0.3312], ["O", "2i", 0.3117, 0.5183, 0.1059]], "relaxed_in": "r²SCAN+rVV10", "starting_structure": "a measured one from the Crystallography Open Database"}, "ground_state": {"method": "r²SCAN+rVV10", "program": "dft", "energy_above_hull_meV_per_atom": 216, "magnetic_order": "none"}, "notes_on_the_results": {"notes": ["By Löwdin's projections, O1's p orbital along the axis of Vzz holds 1.85 electrons, and the two across it 1.45 each on average; O3's p orbital along the axis of Vzz holds 1.26 electrons, and the two across it 1.72 each on average; O5's p orbital along the axis of Vzz holds 1.25 electrons, and the two across it 1.72 each on average. These counts move charge from anions to cations, so they compare only between sites with like neighbours, and to about 0.03 electron. In our tests such counts followed large changes of a gradient, but not always those of about 10%.", "Where the asymmetry is near 1, Vzz's sign and axis say little.", "The remaining notes are on the crystal's structure and ground state.", "Its volume ends 9% smaller than in the measured structure from which it began. The calculation leaves out thermal and zero-point expansion."]}, "run_times": {"this_property": ["r²SCAN+rVV10 single point with electric field gradients (66 atoms, 80 k-points): 27 s on 16 vCPUs (AMD EPYC).", "r²SCAN+rVV10 single point (66 atoms, 80 k-points): 41 s on 16 vCPUs (AMD EPYC).", "Together these used 18 vCPU-minutes."]}}